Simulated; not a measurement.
{"title": "Infrared bands before and after a step. GeH₄(g) → GeH₃* + H*, at the two atoms of one dimer (bare Ge and bare Ge) on otherwise H-covered Si(001)-2×1", "sort": "dissociative adsorption", "process": "epitaxy on Si from the vapour, or its doping, pretreatment or contamination", "equation": "GeH₄(g) → GeH₃* + H*", "surface": "H-covered Si(001)-2×1: rows of dimers, eight to a cell. Each dangling bond bears H, except at the reacting site. The site is the two atoms of one dimer (Ge and Ge), which are bare. What it costs to uncover a site isn't counted. In the equation, * marks a group on the surface.", "molecules": ["germane"], "series": [{"series": "dissociative adsorption, as the site's atoms change (reaction: GeH₄(g) → GeH₃* + H*; crystal: Si; face: (001)-2×1; cover of the other sites: H; site: the two atoms of one dimer)", "what_changes": "the site's atoms", "here": "at the two atoms of one dimer (bare Ge and bare Ge)"}, {"series": "dissociative adsorption, as the reaction changes (crystal: Si; face: (001)-2×1; cover of the other sites: H; at the two atoms of one dimer (bare Ge and bare Ge))", "what_changes": "the reaction", "here": "GeH₄(g) → GeH₃* + H*"}, {"series": "dissociative adsorption, as the cover of the other sites changes (reaction: GeH₄(g) → GeH₃* + H*; crystal: Si; face: (001)-2×1; at the two atoms of one dimer (bare Ge and bare Ge))", "what_changes": "the cover of the other sites", "here": "H"}, {"series": "dissociative adsorption, as the face changes (reaction: GeH₄(g) → GeH₃* + H*; crystal: Si; cover of the other sites: H; site's atoms: Ge and Ge)", "what_changes": "the face", "here": "(001)-2×1, at the two atoms of one dimer (bare Ge and bare Ge)"}], "method": {"structures": "The slab has 7 atomic layers, and was built at the bulk's r²SCAN+rVV10 lattice constants. Its lowest two layers are held, as is the underside's ending of H. The top's reconstruction and cover were chosen, and weren't tested against others. A learned potential (or in a few steps a rule) proposed the step's product, and r²SCAN+rVV10 in our DFT code relaxed it and the surface before the step. Lower forms may exist. The group at Ge159 after the step was first turned by half a turn about its bond to Ge12, from the top of its torsion. The periodic cell is 15.37 by 15.37 Å at 90°, with about 10 Å of vacuum along z. For this record each method relaxed all but the 64 held atoms again, in that same cell, by our quasi-Newton optimiser on VASP's forces, to 0.015 eV/Å unless a doubt says otherwise.", "dft": "Plane-wave PAW DFT in VASP 6.6.1, with a cutoff of 520 eV, the single k-point (0.25, 0.25), Gaussian smearing of 0.02 eV, a dipole correction, and no spin unless a note says so. A value is r²SCAN+rVV10's unless it names another method.", "vibrations": "Each method's force constants are from central differences of its forces, at ±0.03 Å, or ±0.015 Å for an H on C, N, O, F or another H. Only the atoms whose positions are listed move: the added and the reacting groups, some other groups whose bond to H the step stretches, shortens or turns, and some of the atoms that hold them. The others are held in place, and atoms that a translation of the slab relates share their constants.", "bands": "A band gathers nearby modes with one assignment, and gives their summed intensity and their mean wavenumber, weighted by the intensities of r²SCAN+rVV10's modes. Another method's modes, and those with every moving H replaced by D, are matched by overlap, and left out where that is poor. Modes under 300 cm⁻¹ aren't given, nor the slab's own, nor most that are dark because like groups move out of phase. A band's coupling is the kinetic energy that the held neighbours would have as free masses, as a share of its own. It's stated from 4%, where the band is less sure, and the band is left out from 8%, or from 30% for a ligand's own motion. Some that are given still lie among the slab's own phonons, and would mix with them.", "assignments": "Our code makes the assignments, by each bond's share of the potential energy and the bends' kinetic energies. Shares are rough for bends, and for bonds in a ring or a bridge, so a name with a share under half is unsure too. “On” lists a group's bonded neighbours, and a dash says nothing of a bond's order. Symmetric and antisymmetric compare a bridge's bonds to like atoms, and otherwise the like bonds of the atom that is named first. A force constant is the Cartesian one between the bond's two atoms, along the bond, and not a valence one.", "intensities": "An intensity is the usual double-harmonic one, per mole of cells, for only the named directions of the field. The normal one is from the slope of the whole cell's dipole, so it includes the slab's screening, and is that for a field in the vacuum. That slope is found from the forces in fields of ±0.1 V/Å. The in-plane one sums both directions, from PBEsol's Born charges by perturbation theory, with no dipole correction. These are rough on so few k-points, and what their sum misses zero by is taken off the slab's own heavy atoms.", "anharmonicity": "“With anharmonicity” is an estimate for stretches of H, which takes each bond as a Morse oscillator whose exponent is from DFT's forces at ±0.06 Å, with one exponent for all of a carbon's H. It's rough for hydrogen-bonded groups."}, "known_errors": ["Against 31 measured bands of groups on semiconductors, r²SCAN+rVV10's wavenumbers (with anharmonicity for stretches of H, and otherwise harmonic) are a median 0.6% off, or 12 cm⁻¹, with 12 too high. 30 are within 6%, and the worst is 7% off. Of 23 differences of 20 cm⁻¹ or more between like bands, 23 have the right sign, and their median error is 30%. That passed our marks, which were a median of 2.5%, nine in ten within 6%, four signs in five, and differences to 50%.", "Intensities weren't checked on surfaces. In 21 measured bands of 8 small gases, r²SCAN+rVV10's are a median 18% off, and lie between 0.7 and 1.6 times the measured ones, which are themselves unsure by 10 to 20%.", "On 10 structures, letting one more shell of atoms move moved the bands above 1200 cm⁻¹ by a median of under 0.1% (at most 0.9%), and moved or split the lower ones by a median 0.7% (at most 7.4%). The former's intensities of over 10 km/mol changed by a median of under 1% (at most 87%).", "On 10 structures, a cutoff of 800 eV with finer grids (or on a metal a finer k-mesh and semicore shells) moved the bands above 1200 cm⁻¹ by a median 0.4% (at most 0.9%), and moved or split the lower ones by a median 0.2% (at most 2.1%). The former's intensities of over 10 km/mol changed by a median 3% (at most 25%).", "Wavenumbers are unscaled, and are for this one structure at rest, with its periodic images moving in phase. Overtones, Fermi resonances, line widths, temperature, other conformers and sites, and coupling to groups that are held are all left out."], "after_the_step": {"moving_atoms": "Ge₃H₄", "modes_given": "11 of 21", "bands": [{"assignment": "antisymmetric Ge–H stretch of GeH₃ on Ge", "at": "Ge159", "modes": 2, "harmonic_per_cm": {"r²SCAN+rVV10": 2144, "rev-vdW-DF2": 2070, "PBEsol": 2091}, "with_anharmonicity_per_cm": 2067, "harmonic_with_D_per_cm": 1529, "normal_intensity_km_per_mol": {"r²SCAN+rVV10": 10, "rev-vdW-DF2": 9.5, "PBEsol": 12}, "in_plane_intensity_km_per_mol": {"PBEsol": 250}, "bond_Å": {"r²SCAN+rVV10": 1.529, "rev-vdW-DF2": 1.541, "PBEsol": 1.536}, "force_constant_eV_per_Å2": 15.8}, {"assignment": "symmetric Ge–H stretch of GeH₃ on Ge", "at": "Ge159", "modes": 1, "harmonic_per_cm": {"r²SCAN+rVV10": 2122, "rev-vdW-DF2": 2042, "PBEsol": 2063}, "with_anharmonicity_per_cm": 2044, "harmonic_with_D_per_cm": 1504, "normal_intensity_km_per_mol": {"r²SCAN+rVV10": 39, "rev-vdW-DF2": 37, "PBEsol": 28}, "in_plane_intensity_km_per_mol": {"PBEsol": 62}, "bond_Å": {"r²SCAN+rVV10": 1.529, "rev-vdW-DF2": 1.541, "PBEsol": 1.536}, "force_constant_eV_per_Å2": 15.8}, {"assignment": "Ge–H stretch of GeH on Ge and two Si", "at": "Ge11", "modes": 1, "harmonic_per_cm": {"r²SCAN+rVV10": 2064, "rev-vdW-DF2": 1974, "PBEsol": 2006}, "with_anharmonicity_per_cm": 1982, "harmonic_with_D_per_cm": 1469, "normal_intensity_km_per_mol": {"r²SCAN+rVV10": 22, "rev-vdW-DF2": 21, "PBEsol": 17}, "in_plane_intensity_km_per_mol": {"PBEsol": 33}, "bond_Å": {"r²SCAN+rVV10": 1.54, "rev-vdW-DF2": 1.554, "PBEsol": 1.547}, "force_constant_eV_per_Å2": 15.0}, {"assignment": "antisymmetric deformation of GeH₃ on Ge", "at": "Ge159", "modes": 2, "harmonic_per_cm": {"r²SCAN+rVV10": 876, "rev-vdW-DF2": 846, "PBEsol": 842}, "harmonic_with_D_per_cm": 623, "normal_intensity_km_per_mol": {"r²SCAN+rVV10": 1.5, "rev-vdW-DF2": 1.7, "PBEsol": 1.0}, "in_plane_intensity_km_per_mol": {"PBEsol": 130}}, {"assignment": "umbrella of GeH₃ on Ge", "at": "Ge159", "modes": 1, "harmonic_per_cm": {"r²SCAN+rVV10": 763, "rev-vdW-DF2": 740, "PBEsol": 729}, "harmonic_with_D_per_cm": 548, "normal_intensity_km_per_mol": {"r²SCAN+rVV10": 110, "rev-vdW-DF2": 110, "PBEsol": 96}, "in_plane_intensity_km_per_mol": {"PBEsol": 140}}, {"assignment": "bend of GeH on Ge and two Si", "at": "Ge11", "modes": 2, "harmonic_per_cm": {"r²SCAN+rVV10": 571, "rev-vdW-DF2": 539, "PBEsol": 540}, "range_per_cm": [564, 575], "harmonic_with_D_per_cm": 408, "normal_intensity_km_per_mol": {"r²SCAN+rVV10": 0.5, "rev-vdW-DF2": 0.5, "PBEsol": 0.4}, "in_plane_intensity_km_per_mol": {"PBEsol": 640}}, {"assignment": "rock of GeH₃ on Ge", "at": "Ge159", "modes": 2, "harmonic_per_cm": {"r²SCAN+rVV10": 451, "rev-vdW-DF2": 438, "PBEsol": 437}, "range_per_cm": [449, 454], "harmonic_with_D_per_cm": 331, "normal_intensity_km_per_mol": {"r²SCAN+rVV10": 1.0, "rev-vdW-DF2": 1.1, "PBEsol": 0.8}, "in_plane_intensity_km_per_mol": {"PBEsol": 13}}], "agreement": "rev-vdW-DF2's wavenumbers lie a mean 3.8% below r²SCAN+rVV10's, and it agrees on the order of 6 of 6 pairs of bands 20 to 200 cm⁻¹ apart. PBEsol's wavenumbers lie a mean 3.6% below r²SCAN+rVV10's, and it agrees on the order of 6 of 6 pairs of bands 20 to 200 cm⁻¹ apart.", "positions_Å": "Ge11 8.37 7.69 13.77; Ge12 10.86 7.69 13.79; Ge159 11.73 7.60 16.04; H160 7.81 7.69 15.20; H161 10.97 6.55 16.84; H162 13.21 7.23 16.02; H163 11.57 8.96 16.73"}, "difference_spectrum": {"about": "r²SCAN+rVV10's harmonic spectrum of the moving groups alone, after the step less before, for a field along the normal, with Gaussian lines 20 cm⁻¹ wide at half height. These are its largest peaks above 950 cm⁻¹ that come from the bands given, each as the km/mol of one line of the same height. A band that only shifts makes a loss beside a gain, though one of the two can be too low or too weak to be listed. Gases aren't included. Nor are any groups that were held, whose intensities can change by as much or more, as an adsorbate screens or turns them.", "peaks": [{"per_cm": 2122, "gain": 39, "mostly": "symmetric Ge–H stretch of GeH₃ on Ge"}, {"per_cm": 2064, "gain": 22, "mostly": "Ge–H stretch of GeH on Ge and two Si"}]}, "notes": ["No bands were calculated before the step, where the reacting site has only bare atoms."], "run_times": ["r²SCAN+rVV10 relaxation in VASP, after a rough warm-up in PBEsol (163 atoms): 6,249 s on 32 vCPUs (AMD EPYC).", "r²SCAN+rVV10 force constants and dipole derivatives by finite differences in VASP, after a rough warm-up in PBEsol, 2 runs (163 atoms): 8,489 to 9,441 s each on 32 vCPUs (AMD EPYC, Intel Xeon).", "r²SCAN+rVV10 forces in two fields along the normal in VASP, after a rough warm-up in PBEsol (163 atoms): 1,948 s on 32 vCPUs (AMD EPYC).", "rev-vdW-DF2 relaxation in VASP, after a rough warm-up in PBEsol (163 atoms): 2,570 s on 16 vCPUs (AMD EPYC).", "rev-vdW-DF2 force constants and dipole derivatives by finite differences in VASP, after a rough warm-up in PBEsol (163 atoms): 16,494 s on 16 vCPUs (AMD EPYC).", "rev-vdW-DF2 forces in two fields along the normal in VASP, after a rough warm-up in PBEsol (163 atoms): 1,688 s on 16 vCPUs (AMD EPYC).", "PBEsol relaxation in VASP, after a rough warm-up in PBEsol (163 atoms): 1,662 s on 16 vCPUs (Intel Xeon).", "PBEsol force constants and dipole derivatives by finite differences in VASP, after a rough warm-up in PBEsol (163 atoms): 6,534 s on 16 vCPUs (Intel Xeon).", "PBEsol Born charges by perturbation theory in VASP, after a rough warm-up in PBEsol (163 atoms): 3,399 s on 16 vCPUs (Intel Xeon).", "PBEsol forces in two fields along the normal in VASP, after a rough warm-up in PBEsol (163 atoms): 711 s on 16 vCPUs (AMD EPYC)."]}